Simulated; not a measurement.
{"formula": "C12H18N4", "space_group": "P2_1/c", "property": "spin–orbit splittings at the band edges", "method": {"name": "r²SCAN with spin–orbit coupling", "program": "dft", "known_error": "In our tests on 11 semiconductors with no atom heavier than tellurium, r²SCAN's split-off energies were typically 5% under the measured ones (in Carrier and Wei, arXiv:cond-mat/0403409), while its gaps are usually too narrow, and its spin splittings have had only one test against measurement (Sakano et al., arXiv:1205.3005)."}, "notes": ["The bands, and so the gap, were made self-consistent with spin–orbit coupling, with no atom moved.", "The crystal has an inversion, which with time reversal keeps every level twofold, so no band's spins are split.", "Coordinates of k are in the reciprocal axes of the conventional cell.", "The remaining notes are on the crystal's structure and ground state.", "In a crystal of molecules, the gap in r²SCAN+rVV10 was typically 35 to 45% narrower than by G₀W₀ in our tests."], "values": {"r²SCAN_gap_without_the_coupling_eV": 3.36, "r²SCAN_gap_with_the_coupling_eV": 3.36, "valence_top_at": "Γ", "conduction_bottom_at": "near k = (0.5, 0.46, 0)", "valence_spin_splitting_meV": 0, "valence_spin_splitting_coefficient_α_eV_Å": 0, "conduction_spin_splitting_meV": 0, "conduction_spin_splitting_coefficient_α_eV_Å": 0}, "structure": {"cell": {"a": 7.626, "b": 7.283, "c": 11.029, "beta": 111.38}, "sites": [["C", "4e", 0.04, 0.0609, 0.0549], ["C", "4e", 0.0431, 0.2158, 0.6994], ["C", "4e", 0.2224, 0.0772, 0.1461], ["C", "4e", 0.2231, 0.2163, 0.2356], ["C", "4e", 0.2689, 0.5875, 0.0416], ["C", "4e", 0.3711, 0.7101, 0.4035], ["H", "4e", -0.0166, 0.109, 0.7402], ["H", "4e", 0.181, 0.5846, 0.1004], ["H", "4e", 0.2246, 0.4762, 0.9694], ["H", "4e", 0.3429, 0.238, 0.8178], ["H", "4e", 0.3388, -0.0061, 0.1465], ["H", "4e", 0.3355, 0.6917, 0.8224], ["H", "4e", 0.3539, 0.571, 0.3643], ["H", "4e", 0.4148, 0.5638, 0.1052], ["H", "4e", 0.5183, 0.7299, 0.4654], ["N", "4e", 0.0666, 0.6896, 0.4096], ["N", "4e", 0.2554, 0.731, 0.4825]], "relaxed_in": "r²SCAN+rVV10", "starting_structure": "a measured one from the Crystallography Open Database"}, "ground_state": {"method": "r²SCAN+rVV10", "program": "dft", "energy_above_hull_meV_per_atom": 236, "magnetic_order": "none"}, "notes_on_the_results": {"notes": ["Without the coupling, neither edge is a threefold level that lies clear of the other bands, so no split-off energy is given."]}, "run_times": {"this_property": ["r²SCAN single point, 2 runs (68 atoms): 7 s (18 k-points) and 13 s (72 k-points) on 16 vCPUs (AMD EPYC).", "r²SCAN single point with band energies, 2 runs (68 atoms, 18 k-points): 9 s (bands at 25 k-points) and 15 s (bands at 56 k-points) on 16 vCPUs (AMD EPYC).", "r²SCAN+SOC single point with band energies (68 atoms, 18 k-points, with a search for the band edges over many further k-points): 22 s on 16 vCPUs (AMD EPYC).", "Together these used 18 vCPU-minutes."]}}